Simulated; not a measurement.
{"material": "amorphous Si₅₇Ge₂₀Y₁₃B₁₀ oxide", "family": "silicate glasses and oxynitrides", "design": {"base": "Si", "second": "Ge", "second_percent": 20, "third": "B", "third_percent": 10, "fourth": "Y", "fourth_percent": 13, "nitrogen": 0}, "nominal_atomic_percent": {"B": 3.47, "Ge": 6.93, "O": 65.34, "Si": 19.76, "Y": 4.51}, "method": "One cell of this glass, which learned potentials quenched from the melt and DFT then relaxed. One cell's values scatter about the glass's. Springs kept the hot anions from pairing. So fast a quench leaves more disorder than a real glass has, and the composition may really crystallise or unmix. VASP then calculated the cells in r²SCAN+rVV10 at one k-point, without spin. A cell counts as relaxed if no force is over 0.15 eV/Å. A learned potential proposes how the ions follow a strain or a field, and directions in which it slides are pinned. That can leave one cell's modulus a fifth too high. The moduli are Voigt's averages, an upper bound. Neighbours are counted within 1.32 times the cation's usual distance to its three nearest anions, and their means are over the cations. The mean bond length averages each kind of bond's median. The formation energy is from the elements' crystals and molecules, whose runs had their own cutoff and k-meshes, with no correction. The electrons' responses are plain r²SCAN's. The spectrum is of independent electrons on a finer mesh, with the empty bands raised by HSE06's shift. Tauc's line is fitted where α is 30,000 to 200,000 per cm, and no gap is given where it ends well below the cells' lowest transitions. The index is at 633 nm, from ε∞ in a finite field, with that spectrum's dispersion.", "check_against_measurements": {"summary": "Against measurements on dense films and bulk glasses of oxides and oxynitrides, this method's mean error, and its root-mean-square error in a change, were: density 1% low and 5% (45 cases); Young's modulus 18% low and 21% (29 cases); index 1% high and 3% (34 cases); dielectric constant κ 3% low and 37% (76 cases); Tauc gap 13% low and 23% (31 cases, and 1 with no value). Over amorphous materials of all sorts, they were 1% high and 2% for 50 bond lengths, and 1% high and 13% for 53 coordination numbers. No formation energy or thermal conductivity was compared.", "properties": {"density": {"bar": "met", "least_change_taken_as_resolved": "12%"}, "Young's modulus": {"bar": "missed, with an error in a change of 21% (23% among films), against a bar of 11% and 64% for predicting no change", "least_change_taken_as_resolved": "26%"}, "refractive index": {"bar": "missed, with an error in a change of 4.1% among films, against a bar of 3.5% and 19% for predicting no change", "least_change_taken_as_resolved": "7%"}, "dielectric constant κ": {"bar": "missed, with an error in a change of 37% (45% among films), against a bar of 15% and 90% for predicting no change", "least_change_taken_as_resolved": "57%"}, "Tauc gap": {"bar": "missed, with an error in a change of 23%, against a bar of 9% and 39% for predicting no change", "least_change_taken_as_resolved": "26%"}, "mean bond length": {"bar": "missed, with an error in a change of 2.7% among films, against a bar of 2% and 22% for predicting no change", "least_change_taken_as_resolved": "4%"}, "mean coordination number": {"bar": "missed, with an error in a change of 13% (15% among films), against a bar of 10% and 69% for predicting no change", "least_change_taken_as_resolved": "17%"}}}, "atoms_in_the_cell": {"B": 3, "Ge": 7, "O": 66, "Si": 20, "Y": 5}, "density_g_per_cm3": 3.079, "youngs_modulus_gpa": 81.87, "mean_coordination": 4.343, "mean_bond_length_angstrom": 1.803, "formation_energy_ev_per_atom": -2.785, "static_dielectric_constant": 6.168, "refractive_index": 1.596, "tauc_gap_ev": 5.974, "bulk_modulus_gpa": 50.774, "shear_modulus_gpa": 33.246, "electronic_dielectric_constant": 2.511, "hse06_gap_between_levels_at_gamma_ev": 5.468, "failures": [], "structure_from_the_learned_potential": {"cubic_cell_side_angstrom": 11.264, "positions_angstrom": {"B": [[6.239, 11.081, 3.864], [4.132, 10.617, 3.791], [5.397, 5.237, 6.58]], "Ge": [[5.666, 0.052, 10.208], [10.116, 1.237, 8.252], [8.427, 7.712, 0.415], [0.788, 8.123, 4.617], [10.86, 7.599, 7.754], [3.048, 3.806, 1.281], [5.172, 9.243, 7.868]], "O": [[2.942, 1.275, 7.419], [3.813, 9.797, 2.669], [3.334, 5.376, 1.819], [1.411, 10.622, 6.604], [0.59, 1.04, 8.522], [6.915, 10.574, 2.773], [3.342, 3.575, 10.817], [7.427, 8.171, 1.754], [2.262, 10.632, 9.272], [6.09, 2.26, 1.556], [1.028, 3.766, 3.693], [9.342, 0.097, 9.312], [3.111, 5.999, 9.637], [10.765, 2.287, 10.653], [10.989, 7.566, 3.29], [10.187, 3.078, 2.299], [8.523, 1.317, 1.467], [4.907, 1.175, 9.114], [3.115, 11.047, 4.614], [9.866, 6.225, 7.538], [0.118, 5.339, 1.796], [0.009, 8.103, 6.114], [4.99, 0.558, 3.321], [9.362, 9.744, 2.64], [4.341, 4.539, 5.959], [2.115, 10.521, 0.826], [10.109, 7.499, 0.889], [7.548, 4.592, 8.998], [10.0, 3.023, 8.367], [9.997, 9.043, 8.348], [10.491, 3.087, 5.5], [3.784, 8.225, 8.401], [4.664, 11.11, 0.367], [5.149, 7.428, 4.135], [6.908, 0.573, 4.842], [9.688, 0.826, 6.605], [1.756, 3.636, 6.104], [11.085, 0.65, 1.744], [9.834, 4.795, 10.341], [9.52, 1.181, 3.929], [1.389, 3.14, 1.206], [7.042, 0.976, 10.696], [7.776, 6.22, 11.097], [6.649, 5.08, 6.203], [2.528, 6.042, 7.084], [11.108, 9.985, 10.716], [6.019, 8.447, 6.571], [5.962, 9.781, 9.357], [5.055, 6.051, 7.685], [7.517, 8.65, 4.375], [3.217, 3.821, 8.228], [0.905, 7.552, 8.875], [1.014, 4.216, 9.586], [0.784, 9.941, 4.147], [3.791, 8.544, 0.476], [5.812, 2.842, 4.125], [1.31, 7.764, 1.255], [5.324, 10.033, 4.523], [3.686, 2.609, 2.389], [1.043, 1.333, 4.864], [5.483, 1.942, 6.636], [7.784, 3.516, 0.117], [7.988, 2.648, 5.754], [4.642, 10.707, 7.115], [8.578, 9.079, 10.582], [2.318, 7.509, 4.268]], "Si": [[7.379, 2.042, 0.61], [4.535, 1.001, 7.557], [0.801, 2.933, 5.043], [0.332, 3.817, 2.238], [9.769, 9.811, 9.737], [3.618, 6.604, 8.173], [1.862, 0.165, 7.934], [7.876, 9.277, 2.897], [5.987, 8.502, 4.922], [2.943, 4.484, 6.755], [2.633, 4.406, 9.612], [6.486, 2.041, 5.366], [3.658, 10.038, 1.052], [9.406, 1.856, 5.378], [1.584, 11.07, 5.046], [0.045, 6.917, 1.813], [5.145, 2.133, 2.826], [10.773, 3.617, 9.787], [9.837, 1.487, 2.343], [8.184, 4.782, 10.431]], "Y": [[1.96, 8.607, 10.327], [0.946, 0.777, 10.948], [0.012, 9.738, 1.903], [8.499, 4.683, 7.157], [3.638, 7.343, 2.593]]}}, "structure_relaxed_by_dft": {"cubic_cell_side_angstrom": 11.197, "positions_angstrom": {"B": [[6.22, 10.995, 3.895], [4.117, 10.519, 3.809], [5.364, 5.246, 6.498]], "Ge": [[5.628, 0.072, 10.163], [10.049, 1.259, 8.229], [8.355, 7.681, 0.405], [0.78, 8.045, 4.573], [10.805, 7.562, 7.711], [3.034, 3.731, 1.265], [5.151, 9.203, 7.839]], "O": [[2.905, 1.276, 7.332], [3.796, 9.71, 2.68], [3.285, 5.313, 1.787], [1.358, 10.552, 6.573], [0.588, 1.045, 8.504], [6.915, 10.507, 2.809], [3.339, 3.501, 10.738], [7.379, 8.108, 1.775], [2.294, 10.586, 9.219], [6.02, 2.253, 1.522], [1.038, 3.753, 3.624], [9.248, 0.115, 9.259], [3.106, 5.958, 9.592], [10.643, 2.289, 10.583], [10.929, 7.438, 3.255], [10.098, 3.062, 2.286], [8.443, 1.295, 1.455], [4.812, 1.187, 9.099], [3.108, 10.952, 4.637], [9.838, 6.162, 7.534], [0.143, 5.272, 1.668], [11.15, 8.048, 6.049], [4.973, 0.533, 3.335], [9.346, 9.656, 2.646], [4.315, 4.523, 5.884], [2.12, 10.471, 0.829], [10.045, 7.444, 0.841], [7.476, 4.547, 8.909], [9.948, 3.048, 8.295], [9.929, 8.987, 8.321], [10.429, 3.085, 5.432], [3.746, 8.201, 8.355], [4.68, 11.056, 0.424], [5.136, 7.331, 4.142], [6.862, 0.557, 4.889], [9.645, 0.827, 6.577], [1.748, 3.605, 6.044], [11.021, 0.652, 1.736], [9.751, 4.818, 10.276], [9.431, 1.158, 3.909], [1.373, 3.033, 1.166], [7.009, 1.016, 10.584], [7.661, 6.22, 10.989], [6.619, 5.143, 6.098], [2.487, 6.011, 7.032], [11.053, 9.949, 10.657], [6.018, 8.382, 6.574], [5.94, 9.732, 9.329], [5.005, 6.03, 7.62], [7.511, 8.555, 4.388], [3.201, 3.786, 8.164], [0.95, 7.516, 8.792], [1.009, 4.202, 9.557], [0.784, 9.86, 4.098], [3.801, 8.488, 0.465], [5.794, 2.82, 4.097], [1.317, 7.716, 1.226], [5.312, 9.931, 4.528], [3.636, 2.547, 2.406], [1.03, 1.315, 4.79], [5.454, 1.987, 6.641], [7.729, 3.535, 0.131], [7.943, 2.652, 5.733], [4.656, 10.674, 7.075], [8.499, 9.082, 10.556], [2.324, 7.446, 4.246]], "Si": [[7.326, 2.052, 0.591], [4.494, 1.027, 7.528], [0.801, 2.915, 4.975], [0.321, 3.77, 2.176], [9.703, 9.782, 9.7], [3.572, 6.583, 8.125], [1.843, 0.169, 7.889], [7.864, 9.199, 2.917], [5.979, 8.403, 4.929], [2.924, 4.459, 6.697], [2.629, 4.37, 9.556], [6.444, 2.043, 5.364], [3.658, 9.973, 1.067], [9.349, 1.846, 5.351], [1.561, 10.987, 5.014], [0.049, 6.85, 1.755], [5.113, 2.095, 2.816], [10.686, 3.633, 9.728], [9.756, 1.466, 2.331], [8.101, 4.78, 10.345]], "Y": [[1.962, 8.578, 10.266], [0.969, 0.853, 10.922], [0.045, 9.676, 1.864], [8.444, 4.683, 7.069], [3.651, 7.265, 2.574]]}}, "run_times": ["melt and quench on the learned potential PET-MAD-S 1.6 (with VASP's single points, to correct its pressure), 6 runs (101 atoms): 5,992 to 9,638 s each on 4 vCPUs (AMD EPYC).", "r²SCAN+rVV10 relaxation in VASP, 6 runs (101 atoms): 306 to 2,700 s each on 16 vCPUs (AMD EPYC).", "r²SCAN response to a field in VASP, 4 runs (101 atoms): 1,033 to 2,033 s each on 16 vCPUs (AMD EPYC, Intel Xeon).", "r²SCAN response to a field in VASP (again, by damped steps, as the Born charges had missed their sum rule), 3 runs (101 atoms): 2,103 to 2,533 s each on 16 vCPUs (AMD EPYC).", "r²SCAN+rVV10 force constants in VASP, 4 runs (101 atoms): 723 to 1,238 s each on 16 vCPUs (AMD EPYC).", "r²SCAN+rVV10 elastic constants in VASP, 6 runs (101 atoms): 1,068 to 3,556 s each on 16 vCPUs (AMD EPYC).", "HSE06 levels in VASP, 4 runs (101 atoms): 182 to 276 s each on 16 vCPUs (AMD EPYC).", "r²SCAN optical spectrum in VASP, 4 runs (101 atoms): 666 to 1,011 s each on 16 vCPUs (AMD EPYC, Intel Xeon)."]}